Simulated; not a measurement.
{"formula": "CuNiP2O7", "space_group": "C2", "property": "spontaneous polarisation and its reversal", "method": {"name": "r²SCAN+U (U = 2.4 eV on Ni), with a search for a non-polar structure from which the Berry phase could be followed, at 0 K", "program": "The DFT code, with our own scripts for that search", "known_error": "The error of these figures isn't known, since our tests against measurement counted no such run."}, "notes": ["Of six far references that were found, DFT was given only the one that a learned potential, PET-OMat, chose after relaxing each itself. No value here is the potential's.", "References were sought only in the cell of the crystal's magnetic order. An antipolar order that needs a larger cell wasn't tried, and could lie far lower, even below the crystal.", "The search can miss a real ferroelectric, as in our tests it did NaNO₂, which reverses by turning its groups.", "The remaining notes are on the crystal's structure and ground state.", "r²SCAN binds monovalent Cu in oxides too weakly against divalent Cu and the metal, by about 0.1 eV for each Cu atom in our test against measurement. So it makes Cu₂O unstable against CuO and Cu, though the real one is stable.", "r²SCAN+U can choose the wrong magnetic order, or give one to a crystal that really has none."], "caution": "Some of these results are doubtful; see the notes after them.", "structure": {"cell": {"a": 6.587, "b": 8.198, "c": 4.51, "beta": 106.11}, "sites": [["Cu", "2a", 0, 0, 0], ["Ni", "2a", 0, 0.3746, 0], ["P", "4c", 0.2084, 0.6991, 0.4077], ["O", "2b", 0, 0.7418, 0.5], ["O", "4c", 0.1206, 0.1875, 0.282], ["O", "4c", 0.1941, 0.5412, 0.2371], ["O", "4c", 0.2314, 0.848, 0.2118]], "relaxed_in": "r²SCAN+U (U = 2.4 eV on Ni)", "starting_structure": "a calculated one from the Open Quantum Materials Database"}, "values": {"spontaneous_polarisation_μC_per_cm2": null, "switching_barrier_upper_bound_meV_per_atom": null, "polar_well_depth_upper_bound_meV_per_atom": null, "ideal_switching_field_upper_bound_MV_per_cm": null}, "ground_state": {"method": "r²SCAN+U", "program": "dft", "energy_above_hull_meV_per_atom": 19, "magnetic_order": "antiferromagnetic"}, "notes_on_the_results": {"notes": ["Those differ slightly, which adds to the error of any difference between the runs, and can by itself fail a check.", "This run failed a check, so its figures are only in these notes, as calculated, and aren't given as values. The non-polar structure that was found is so distant that, without a firm path to it, it says little of the polar well.", "No polarisation or barrier is given. The reference is a non-polar structure halfway to the reversed crystal, but it came out with no gap, or one under 0.15 eV, which in a magnet may be a failing of the calculation. Each atom is taken straight to a nearby place of its kind in the reversed copy, so routes on which a group turns far, and most on which layers slide, aren't tried.", "Relaxed with its symmetry held, the reference has space group C222, and came out 513 meV per atom above the crystal.", "With its own axes and origin, it has a = 5.338 Å, b = 11.371 Å and c = 3.808 Å, with Cu at 2a (0, 0, 0), Ni at 2b (0, 0.5, 0), P at 4k (0.25, 0.25, 0.7265), O at 2d (0, 0, 0.5), O at 4h (0, 0.2479, 0.5) and O at 8l (0.2373, 0.3612, 0.9366).", "The reference lies so high that it says little of how firmly the crystal is polar, and no depth is given for the polar well.", "The search found only far references, which take a large shear, or a shift of over 1.2 Å for some atom or 0.56 Å as a root mean square. A real crystal may well not switch by so long a route.", "The remaining notes are on the crystal's structure and ground state.", "The crystal lies 19 meV per atom above another structure of this formula, one built by analogy with a form of CuZnP₂O₇, in space group P-1.", "The crystal has moments on Cu, which has no U, and in our tests on such compounds the gap in r²SCAN+U was typically a third of HSE06's."]}, "run_times": {"this_property": ["The learned potential PET-OMat, screening of polarisation-switching paths (22 atoms, 6 paths): 47 s on 4 vCPUs (Intel Xeon).", "r²SCAN+U relaxation (22 atoms, 48 k-points, spin-polarised, 30 steps): 7.7 min on 16 vCPUs (AMD EPYC).", "r²SCAN+U relaxation (22 atoms, 192 k-points, spin-polarised, 8 steps): 38 s on 16 vCPUs (AMD EPYC).", "r²SCAN+U single point (22 atoms, 540 k-points, spin-polarised): 44 s on 16 vCPUs (AMD EPYC).", "Together these used 2.5 vCPU-hours."]}}